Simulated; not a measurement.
{"reaction": "Hf(MeCp)(NMe2)3 → Hf(MeCp)H(NMe2)2 + MeN=CH2", "what": "β-Hydride elimination from NMe2 in tris(dimethylamido)(methylcyclopentadienyl)hafnium, in the gas", "ligands": {"MeCp": "methylcyclopentadienyl", "NMe2": "dimethylamido"}, "about": "Each species is calculated as one uncharged molecule in vacuum, in its lowest form found, whatever its form in a real solid, liquid or vapour. Molecules are chosen to fill series, and some have never been made.", "series": ["β-Hydride elimination from NMe2 in M(MeCp)(NMe2)3, in the gas", "β-Hydride elimination from X in Hf(MeCp)X3, in the gas", "β-Hydride elimination from NMe2 in Hf(NMe2)3Z, in the gas"], "method": {"program": "The DFT code, in Gaussian basis sets, with all electrons and scalar relativity (X2C).", "structures": "Shapes, conformers and spins were searched with the learned potential OrbMol-v2. The lowest few of each spin were then relaxed in PBE0-D3(BJ), which also gave the harmonic vibrations. That used x2c-TZVPPall on C and H, and the energies' basis on other atoms.", "energies": "Single points on those structures, each with a search for lower electronic states, in x2c-TZVPPall (quadruple zeta from K on) with added diffuse functions, and with no counterpoise correction. Open shells are unrestricted, and so is a singlet where that lowers it. Each species has the spin that is lowest in ωB97M-V, which is the main method. ωB97M(2) is a double hybrid.", "CCSD(T)": "On restricted Hartree–Fock orbitals, in x2c-TZVPPall, plus MP2's change on going to x2c-QZVPPall with added diffuse functions. Hf to Hg instead have cc-pwCVTZ-PP and cc-pwCVQZ-PP, with core potentials. The valence is correlated, with any shells just under it, and the rest is frozen. It isn't extrapolated to a complete basis.", "thermal_terms": "An ideal gas at 1 bar, of rigid rotors with PBE0-D3(BJ)'s unscaled harmonic vibrations. The entropy of modes under about 100 cm⁻¹ is damped by Grimme's formula. Only one conformer counts, so entropies and free energies of floppy molecules are rough. All the methods share these terms, and the spin–orbit shift.", "charges_and_bond_orders": "Intrinsic charges and spin populations come from the DFT code's own form of intrinsic atomic orbitals, and bond orders are Wiberg–Mayer indices in similar orbitals.", "spin_orbit_coupling": "Its shift is that of self-consistent two-component PBE0, in a triple-zeta basis with spin–orbit core potentials on heavy atoms. A light degenerate radical has its first-order lowering instead, and a free F, Cl or Br atom has its hydride's shift plus that lowering (an atom's from the DFT code's built-in PBE atom)."}, "check_against_measurements": "This kind of step is unchecked, as the check had no such case. On 16 measured enthalpies of reductive elimination (of H2, CH4, SiH4 or a halogen, mostly from groups 13 and 14), ωB97M-V is off by a mean of 11 kJ/mol (3.7%), and passes the marks that were set beforehand.", "check_of_the_search": "Of 139 random reactions that were searched again, with 2.5 times the effort and other random starts, 0 of 263 species and 2 of 32 saddles came out over 4 kJ/mol lower. The largest fall in a barrier was 41 kJ/mol (13%). The reaction enthalpies moved by a mean of 0.1 kJ/mol (0.04%). That leaves out 1 whose repeat hadn't ended.", "products_less_reactants": {"enthalpy_at_298_K_kJ_per_mol": {"ωB97M-V": 177.4, "PBE0-D3(BJ)": 188.2, "r²SCAN-D4": 183.8, "ωB97M(2)": 181.5, "CCSD(T)": 181.0}, "agreement": "The 5 values agree on its sign. They span 11 kJ/mol, or 6% of ωB97M-V's.", "its_parts_kJ_per_mol": {"ωB97M-V electronic energy": 195.2, "spin–orbit shift": -0.1, "PBE0-D3(BJ) zero-point energy": -17.1, "heating to 298 K": -0.6}, "PBE0-D3(BJ)_entropy_at_298_K_J_per_mol_K": 169, "ωB97M-V_Gibbs_energy_at_1_bar_kJ_per_mol": {"298 K": 127, "500 K": 91, "700 K": 54}, "D3(BJ)_dispersion's_part_of_PBE0's_value_kJ_per_mol": 21.6}, "barrier": {"path": "One step, in the reactant's spin, in which a hydrogen moves from the ligand's β carbon to the centre, through a four-membered ring. No other mechanism was searched, and one may be faster.", "search": "It's the lowest found in 40 tries with the learned potential OrbMol-v2, refined in PBE0-D3(BJ). It was followed downhill to both sides in PBE0-D3(BJ) too.", "check_against_measurements": "This reaction counts as unchecked, as the check had too few cases like it. A check on 9 measured activation energies (of β-hydride elimination from alkyls of B, Al and Ga, and of the decay of SiH4, Si2H6 and GeH4) missed its marks, as only 5 gave a saddle in PBE0. With ωB97M-V added for such saddles, 9 of the same cases give one, and ωB97M-V is off by a mean of 10 kJ/mol (6.3%), and most on Si2H6, whose saddle lies under its products. Its changes between like molecules are 83% off, and too few are clear for a verdict.", "from_the_separate_reactants_to_the_saddle_without_tunnelling": {"enthalpy_at_298_K_kJ_per_mol": {"ωB97M-V": 187.4, "PBE0-D3(BJ)": 200.1, "r²SCAN-D4": 193.4, "ωB97M(2)": 189.2, "CCSD(T)": 190.4}, "agreement": "The 5 values agree on its sign. They span 13 kJ/mol, or 7% of ωB97M-V's.", "its_parts_kJ_per_mol": {"ωB97M-V electronic energy": 200.5, "spin–orbit shift": 0.1, "PBE0-D3(BJ) zero-point energy": -10.0, "heating to 298 K": -3.1}, "PBE0-D3(BJ)_entropy_at_298_K_J_per_mol_K": -25, "ωB97M-V_Gibbs_energy_at_1_bar_kJ_per_mol": {"298 K": 195, "500 K": 198, "700 K": 202}, "D3(BJ)_dispersion's_part_of_PBE0's_value_kJ_per_mol": -4.0}, "saddle_in_PBE0-D3(BJ)": {"imaginary_wavenumber_cm⁻¹": 160, "breaking": [{"bond": "C–H", "length_Å": 2.215, "order": 0.09}, {"bond": "Hf–N", "length_Å": 2.61, "order": 0.24}], "forming": [{"bond": "Hf–H", "length_Å": 1.919, "order": 0.63}], "moving_hydrogen's_intrinsic_charge_e": -0.36, "centre's_intrinsic_charge_e": 1.23, "atoms_Å": "Hf 0.000 0.000 0.000; C 2.056 0.417 1.327; C 2.087 1.349 0.263; C 3.120 1.385 -0.813; C 1.019 2.253 0.477; C 0.338 1.881 1.654; C 0.985 0.743 2.180; H 2.733 -0.415 1.446; H 3.970 2.000 -0.506; H 3.495 0.382 -1.024; H 2.733 1.798 -1.743; H 0.757 3.086 -0.156; H -0.529 2.375 2.063; H 0.700 0.193 3.064; C 1.502 -2.746 0.208; N 0.838 -1.802 -0.656; C 1.241 -2.062 -2.017; H 2.598 -2.686 0.104; H 1.259 -2.571 1.256; H 1.228 -3.787 -0.031; H 0.824 -1.329 -2.704; H 0.923 -3.063 -2.349; H 2.338 -2.032 -2.130; C 0.024 1.902 -2.663; N -0.318 0.776 -1.848; C -1.361 -0.002 -2.485; H 0.803 2.507 -2.204; H -0.845 2.554 -2.838; H 0.389 1.587 -3.653; H -1.642 -0.872 -1.878; H -2.274 0.590 -2.632; H -1.041 -0.389 -3.463; C -1.881 -0.883 2.126; N -0.988 -1.693 1.724; C -1.442 -2.975 1.232; H -1.845 0.413 0.330; H -2.946 -1.134 2.142; H -1.599 0.072 2.555; H -0.916 -3.772 1.761; H -2.521 -3.112 1.365; H -1.186 -3.065 0.174"}}, "rates": {"method": "Transition-state theory for this one path, with no tunnelling or recrossing. It's capped where the step or its reverse would outrun the collisions of hard spheres 5 Å across. It's the forward rate alone, in the high-pressure limit, so a small molecule at a reactor's pressure can be far slower, and a surface far faster. The rates aren't checked against measurements, and an error of 10 kJ/mol changes one 8-fold at 300 °C. The methods share their entropies, whose error can be tenfold too, and isn't in the spread.", "200 °C": {"log10_of_the_rate_per_s": {"ωB97M-V": -8.9, "PBE0-D3(BJ)": -10.2, "r²SCAN-D4": -9.5, "ωB97M(2)": -9.1, "CCSD(T)": -9.2}, "spread_across_methods_in_powers_of_ten": 1.4, "in_ωB97M-V": {"set_by": "the saddle", "ΔH_kJ_per_mol": 187, "log10_of_the_prefactor_of_exp(−ΔH/RT)_per_s": 11.8}}, "300 °C": {"log10_of_the_rate_per_s": {"ωB97M-V": -5.1, "PBE0-D3(BJ)": -6.3, "r²SCAN-D4": -5.7, "ωB97M(2)": -5.3, "CCSD(T)": -5.4}, "spread_across_methods_in_powers_of_ten": 1.2, "in_ωB97M-V": {"set_by": "the saddle", "ΔH_kJ_per_mol": 186, "log10_of_the_prefactor_of_exp(−ΔH/RT)_per_s": 11.9}}, "400 °C": {"log10_of_the_rate_per_s": {"ωB97M-V": -2.5, "PBE0-D3(BJ)": -3.4, "r²SCAN-D4": -2.9, "ωB97M(2)": -2.6, "CCSD(T)": -2.7}, "spread_across_methods_in_powers_of_ten": 1.0, "in_ωB97M-V": {"set_by": "the saddle", "ΔH_kJ_per_mol": 186, "log10_of_the_prefactor_of_exp(−ΔH/RT)_per_s": 12.0}}}, "species": [{"species": "Hf(MeCp)(NMe2)3", "name": "tris(dimethylamido)(methylcyclopentadienyl)hafnium", "formula": "C12H25HfN3", "spin": "singlet", "starts_relaxed": {"by the learned potential": 32, "by DFT, until clearly higher": 2}, "in_PBE0-D3(BJ)": {"bonds_to_the_centre": [{"ligand": "MeCp", "count": 1, "binds": "by 5 of its 5 possible donor atoms", "distances_Å": {"Hf–C": [2.527, 2.535, 2.539, 2.54, 2.549]}, "sum_of_those_bonds'_orders": 1.02, "ligand's_intrinsic_charge_e": -0.38}, {"ligand": "NMe2", "count": 3, "distances_Å": {"Hf–N": 2.05}, "bond_order": 0.93, "relaxed_force_constant_N_per_m": 276, "ligand's_intrinsic_charge_e": -0.34}], "angles_degrees": {"MeCp–Hf–N": [113, 116, 117], "N–Hf–N": [102, 103, 104]}, "centre's_charge_e": {"intrinsic": 1.34, "Bader": 2.38}, "dipole_moment_D": 0.52, "highest_filled_level_eV": -5.58, "orbital_gap_eV": 5.32, "zero_point_energy_kJ_per_mol": 934.6, "entropy_at_298_K_J_per_mol_K": 642, "strongest_harmonic_infrared_bands_[cm⁻¹,km/mol]": [[993, 346], [2951, 285], [2959, 364], [2966, 156], [2992, 220]], "atoms_Å": "Hf 0.000 0.000 0.000; C 1.854 0.784 1.548; C 1.946 1.586 0.385; C 3.094 1.616 -0.570; C 0.780 2.380 0.335; C -0.022 2.074 1.458; C 0.649 1.089 2.211; H 2.591 0.062 1.867; H 3.932 2.175 -0.146; H 3.450 0.610 -0.800; H 2.821 2.102 -1.507; H 0.541 3.096 -0.437; H -0.981 2.515 1.688; H 0.293 0.629 3.120; C 1.890 -2.392 0.293; N 1.163 -1.565 -0.634; C 1.442 -1.939 -1.996; H 2.982 -2.279 0.193; H 1.626 -2.156 1.328; H 1.664 -3.458 0.141; H 0.863 -1.330 -2.691; H 1.186 -2.994 -2.184; H 2.508 -1.824 -2.247; C -0.175 1.311 -2.765; N -0.885 0.587 -1.743; C -2.279 0.446 -2.080; H 0.890 1.390 -2.531; H -0.563 2.333 -2.898; H -0.250 0.809 -3.741; H -2.811 -0.101 -1.300; H -2.771 1.423 -2.201; H -2.411 -0.098 -3.027; C -2.341 -0.475 2.124; N -1.527 -0.901 1.017; C -1.934 -2.221 0.579; H -2.064 0.523 2.462; H -3.406 -0.447 1.850; H -2.252 -1.160 2.981; H -1.314 -2.568 -0.249; H -1.851 -2.958 1.392; H -2.981 -2.227 0.243"}}, {"species": "Hf(MeCp)H(NMe2)2", "name": "bis(dimethylamido)hydrido(methylcyclopentadienyl)hafnium", "formula": "C10H20HfN2", "spin": "singlet", "starts_relaxed": {"by the learned potential": 32, "by DFT, until clearly higher": 2}, "in_PBE0-D3(BJ)": {"bonds_to_the_centre": [{"ligand": "MeCp", "count": 1, "binds": "by 5 of its 5 possible donor atoms", "distances_Å": {"Hf–C": [2.491, 2.494, 2.503, 2.519, 2.53]}, "sum_of_those_bonds'_orders": 1.13, "ligand's_intrinsic_charge_e": -0.32}, {"ligand": "H", "count": 1, "distances_Å": {"Hf–H": 1.859}, "bond_order": 0.79, "relaxed_force_constant_N_per_m": 156, "ligand's_intrinsic_charge_e": -0.34}, {"ligand": "NMe2", "count": 1, "distances_Å": {"Hf–N": 2.037}, "bond_order": 0.97, "relaxed_force_constant_N_per_m": 296, "ligand's_intrinsic_charge_e": -0.31}, {"ligand": "NMe2", "count": 1, "distances_Å": {"Hf–N": 2.014}, "bond_order": 1.03, "relaxed_force_constant_N_per_m": 319, "ligand's_intrinsic_charge_e": -0.25}], "angles_degrees": {"H–Hf–MeCp": [107], "H–Hf–N": [103, 105], "MeCp–Hf–N": [112, 121], "N–Hf–N": [106]}, "centre's_charge_e": {"intrinsic": 1.22, "Bader": 2.28}, "dipole_moment_D": 2.05, "highest_filled_level_eV": -6.02, "orbital_gap_eV": 5.63, "zero_point_energy_kJ_per_mol": 738.3, "entropy_at_298_K_J_per_mol_K": 551, "strongest_harmonic_infrared_bands_[cm⁻¹,km/mol]": [[972, 118], [996, 115], [1648, 290], [2966, 286], [2975, 123]], "atoms_Å": "Hf 0.000 0.000 0.000; C 0.883 2.181 -0.817; C 1.765 1.191 -1.314; C 2.014 0.870 -2.750; C 2.408 0.620 -0.196; C 1.946 1.264 0.978; C 1.014 2.241 0.589; H 0.240 2.801 -1.424; H 2.756 1.554 -3.171; H 2.395 -0.144 -2.870; H 1.104 0.961 -3.344; H 3.132 -0.182 -0.232; H 2.247 1.033 1.987; H 0.456 2.885 1.251; H 0.284 -0.947 1.574; C -1.297 -1.694 -2.302; N -0.203 -1.473 -1.392; C 0.879 -2.395 -1.630; H -2.104 -0.983 -2.120; H -1.710 -2.708 -2.201; H -0.982 -1.579 -3.350; H 0.562 -3.436 -1.478; H 1.710 -2.216 -0.940; H 1.269 -2.320 -2.656; C -2.463 2.121 0.167; N -1.818 0.841 0.207; C -2.739 -0.222 0.557; H -1.750 2.906 -0.085; H -2.917 2.376 1.135; H -3.268 2.146 -0.581; H -3.549 -0.325 -0.179; H -2.223 -1.193 0.607; H -3.193 -0.062 1.543"}}, {"species": "MeN=CH2", "name": "N-methylmethanimine", "formula": "C2H5N", "smiles": "C=NC", "spin": "singlet"}], "run_times": ["search over shapes, conformers and spins, with the learned potential OrbMol-v2, 3 runs (8 to 41 atoms): 23 to 717 s each on 4 vCPUs (AMD EPYC).", "PBE0-D3(BJ) relaxations and vibrations, in the DFT code, 2 runs (33 to 41 atoms): 978 to 1,299 s each on 16 vCPUs (AMD EPYC).", "single points in four functionals, with PBE0's charges and bond orders, in the DFT code, 3 runs (33 to 41 atoms): 295 to 483 s each on 16 vCPUs (AMD EPYC).", "PBE0-D3(BJ) relaxations and vibrations, in the DFT code (8 atoms): 34 s on 4 vCPUs (AMD EPYC).", "single points in four functionals, with PBE0's charges and bond orders, in the DFT code (8 atoms): 23 s on 4 vCPUs (AMD EPYC).", "PBE0 single points without and with spin–orbit coupling, in the DFT code, 3 runs (33 to 41 atoms): 35 to 54 s each on 16 vCPUs (AMD EPYC).", "CCSD(T) in a triple-zeta basis, and MP2 in a quadruple-zeta one, in the DFT code, 2 runs (41 atoms): 187 to 210 s each on one H200.", "CCSD(T) in a triple-zeta basis, and MP2 in a quadruple-zeta one, in the DFT code (33 atoms): 111 s on one H100.", "PBE0 single points without and with spin–orbit coupling, in the DFT code (8 atoms): 4 s on 4 vCPUs (AMD EPYC).", "CCSD(T) in a triple-zeta basis, and MP2 in a quadruple-zeta one, in the DFT code (8 atoms): 6 s on 8 vCPUs (AMD EPYC).", "search for the saddle point, with the learned potential OrbMol-v2 (41 atoms): 2,676 s on 4 vCPUs (AMD EPYC).", "PBE0-D3(BJ) saddle search and vibrations, in the DFT code (41 atoms): 2,789 s on 16 vCPUs (AMD EPYC)."]}